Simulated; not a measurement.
{"formula": "CsNa2Tl3Cl6", "space_group": "C2/m", "property": "spin–orbit splittings at the band edges", "method": {"name": "r²SCAN with spin–orbit coupling", "program": "dft", "known_error": "In our tests on 11 semiconductors with no atom heavier than tellurium, r²SCAN's split-off energies were typically 5% under the measured ones (in Carrier and Wei, arXiv:cond-mat/0403409), while its gaps are usually too narrow, and its spin splittings have had only one test against measurement (Sakano et al., arXiv:1205.3005)."}, "notes": ["The bands, and so the gap, were made self-consistent with spin–orbit coupling, with no atom moved.", "The crystal has an inversion, which with time reversal keeps every level twofold, so no band's spins are split.", "Coordinates of k are in the reciprocal axes of the conventional cell.", "The remaining notes are on the crystal's structure and ground state.", "Without spin–orbit coupling, the gap in r²SCAN+rVV10 of a halide of Tl or Pb is typically about 10% too narrow.", "With spin–orbit coupling a gap in r²SCAN+rVV10 is usually too narrow, so it needn't be nearer the real one than the gap without."], "structure": {"cell": {"a": 19.114, "b": 4.343, "c": 8.824, "beta": 101.6}, "sites": [["Cs", "2a", 0, 0, 0], ["Na", "4i", 0.322, 0, 0.6527], ["Tl", "2c", 0, 0, 0.5], ["Tl", "4i", 0.3381, 0, 0.1737], ["Cl", "4i", 0.1761, 0, 0.5761], ["Cl", "4i", 0.1839, 0, 0.1226], ["Cl", "4i", 0.4655, 0, 0.7174]], "relaxed_in": "r²SCAN+rVV10", "starting_structure": "a calculated one from the Alexandria database"}, "values": {"r²SCAN_gap_without_the_coupling_eV": 3.59, "r²SCAN_gap_with_the_coupling_eV": 3.38, "valence_top_at": "zone-boundary point k = (0.5, 0.5, −0.5)", "conduction_bottom_at": "near k = (0.87, 0.46, 0.12)", "valence_spin_splitting_meV": 0, "valence_spin_splitting_coefficient_α_eV_Å": 0, "conduction_spin_splitting_meV": 0, "conduction_spin_splitting_coefficient_α_eV_Å": 0}, "ground_state": {"method": "r²SCAN+rVV10", "program": "dft", "energy_above_hull_meV_per_atom": 61, "magnetic_order": "none"}, "notes_on_the_results": {"notes": ["Without the coupling, neither edge is a threefold level that lies clear of the other bands, so no split-off energy is given."]}, "run_times": {"this_property": ["r²SCAN single point, 2 runs (12 atoms): 13 s (36 k-points) and 24 s (120 k-points) on 4 vCPUs (Intel Xeon).", "r²SCAN single point with band energies, 2 runs (12 atoms, 36 k-points): 8 s (bands at 53 k-points) and 10 s (bands at 65 k-points) on 16 vCPUs (Intel Xeon).", "r²SCAN single point with band energies, 2 runs (12 atoms, 36 k-points, bands at 15 k-points): 15 s each on 4 vCPUs (Intel Xeon).", "r²SCAN+SOC single point with band energies (12 atoms, 36 k-points, with a search for the band edges over many further k-points): 17 s on 16 vCPUs (Intel Xeon).", "Together these used 14 vCPU-minutes."]}}